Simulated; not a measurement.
{"material": "amorphous Si₆₄Sr₂₉Al₇ oxide", "nominal_atomic_percent": {"Al": 2.62, "O": 62.62, "Si": 23.93, "Sr": 10.84}, "how_its_cells_were_made": "The learned potential PET-MAD-S 1.6 cooled 6 melts of about 99 atoms (starting temperature 3400 to 4200 K) at 75 to 93 K/ps, with its pressure corrected to DFT's, to 45% of their starting temperature, and then to 300 K in a few ps. VASP, in r²SCAN+rVV10 without spin, then relaxed each glass's atoms and volume at 0 K. Springs kept the hot anions from pairing. So fast a quench leaves more disorder than a real glass has, and the composition may really crystallise or unmix.", "cell": "Number 1 of 6. One cell's values scatter about the glass's.", "atoms_in_the_cell": {"Al": 2, "O": 62, "Si": 24, "Sr": 11}, "structure": {"method": "A learned potential's quench, last relaxed in r²SCAN+rVV10 by our DFT code.", "cubic_cell_side_angstrom": 11.315, "positions_angstrom": {"Al": [[6.04, 10.44, 4.54], [1.59, 8.18, 10.16]], "O": [[3.99, 9.39, 6.82], [5.71, 4.67, 6.97], [6.65, 4.56, 11.1], [4.19, 8.55, 1.88], [4.58, 9.02, 10.6], [0.77, 9.35, 11.13], [4.04, 4.22, 0.11], [1.42, 0.32, 4.42], [6.26, 9.13, 5.72], [10.54, 2.91, 7.12], [4.94, 3.33, 2.45], [1.0, 4.91, 4.51], [5.56, 1.99, 0.41], [7.54, 0.45, 1.25], [1.85, 3.14, 6.49], [4.8, 5.56, 9.31], [3.21, 0.25, 8.07], [5.25, 7.19, 7.2], [3.45, 5.57, 2.85], [4.42, 10.19, 3.86], [10.95, 0.5, 6.36], [10.43, 10.41, 9.25], [0.96, 2.1, 8.92], [5.46, 5.2, 4.35], [9.77, 5.72, 8.31], [8.56, 7.4, 1.3], [7.43, 10.24, 3.51], [1.78, 7.63, 4.09], [0.04, 6.82, 6.05], [1.58, 10.13, 6.54], [11.21, 0.44, 0.02], [9.83, 11.16, 2.66], [7.11, 8.83, 10.94], [6.11, 11.16, 10.38], [2.66, 5.84, 5.9], [7.85, 1.5, 3.5], [6.14, 9.38, 8.46], [9.59, 6.56, 3.56], [0.57, 7.06, 9.3], [0.82, 4.7, 8.21], [11.22, 6.95, 1.5], [11.02, 4.93, 10.57], [2.21, 9.15, 8.85], [10.43, 2.55, 4.51], [6.06, 0.74, 5.28], [6.95, 3.28, 5.12], [2.4, 10.52, 1.96], [5.01, 11.0, 1.47], [0.3, 3.53, 1.33], [9.09, 7.49, 9.97], [5.14, 6.62, 0.39], [10.87, 9.59, 4.99], [7.69, 5.83, 5.6], [3.41, 3.53, 4.59], [8.54, 1.46, 6.11], [2.93, 2.03, 1.05], [7.2, 6.19, 8.64], [9.55, 9.57, 0.3], [9.43, 4.95, 1.43], [8.75, 8.0, 7.38], [2.69, 7.39, 11.25], [9.38, 2.87, 11.23]], "Si": [[4.31, 4.42, 3.48], [5.27, 5.21, 10.87], [10.15, 1.83, 5.88], [6.52, 4.79, 5.55], [4.26, 2.85, 0.98], [11.18, 5.63, 9.13], [2.76, 10.09, 7.67], [8.64, 6.9, 8.51], [6.07, 0.46, 0.57], [1.26, 6.53, 5.11], [9.76, 6.48, 1.98], [6.01, 9.57, 10.06], [8.61, 8.3, 11.28], [3.88, 10.15, 2.29], [4.16, 7.88, 0.38], [5.48, 8.79, 7.11], [10.8, 10.29, 10.81], [2.24, 4.32, 5.42], [5.74, 5.89, 8.05], [8.29, 0.08, 2.71], [10.38, 3.98, 0.45], [7.35, 1.72, 5.04], [0.52, 10.78, 5.43], [0.76, 3.15, 7.77]], "Sr": [[11.04, 8.76, 7.56], [0.4, 9.13, 2.55], [7.57, 3.32, 1.47], [0.47, 1.4, 2.37], [4.13, 7.5, 4.3], [2.21, 0.62, 10.44], [8.68, 8.24, 4.97], [1.75, 5.41, 1.18], [3.38, 1.06, 5.67], [9.91, 4.92, 5.35], [9.92, 1.46, 9.39]]}}, "density": {"method": "The volume that VASP's r²SCAN+rVV10 gave after the learned potential's quench.", "known_error": "It was 4% from the measured density (root mean square) in 45 oxide glasses and dense films.", "g_per_cm3": 3.08}, "thermal_conductivity": {"method": "Calculated by the harmonic theory of Allen and Feldman, in r²SCAN+rVV10 without spin, by our plane-wave PAW DFT code. That relaxed the cell's atoms again at its volume, to 0.003 eV/Å, and found its force constants by perturbation theory, at 500 eV and Γ. They were interpolated to 4×4×4 wavevectors, with the long-ranged forces of the Born charges. A mode's diffusivity sums its couplings to the others by the heat flux, and we gave that sum's delta function a Gaussian's standard deviation of 1.3 meV, which is four spacings of the lower half of the modes. The modes have Bose–Einstein statistics, and the structure is frozen at every temperature. Anharmonicity, the long free paths of sound waves, any electrons' heat and a film's interfaces are left out.", "known_error": "It usually reads low, and it failed its check on films. For about 55 bulk oxide glasses at room temperature, it gave a median 0.8 of the measured value, and 0.65 to 1.1 for eight in ten. About a quarter of those were measured as diffusivities, which we multiplied by our own heat capacities. For 19 oxide and nitride films the median was 0.8 too, but that range was 0.5 to 1.6, and it predicted the changes between one laboratory's films no better than assuming none. In–Zn and In–Ga–Zn oxides read 0.45 to 0.75, and no oxide of Hf or Zr could be checked. Other temperatures are nearly unchecked, and the cold values can be much lower still, as Si₃N₄'s was at 100 K.", "at_300_k_w_per_m_k": 0.713, "along_x_y_and_z_at_300_k_w_per_m_k": [0.7, 0.741, 0.697], "by_temperature_w_per_m_k": {"100 K": 0.4, "150 K": 0.525, "200 K": 0.608, "250 K": 0.668, "300 K": 0.713, "400 K": 0.774, "500 K": 0.813, "600 K": 0.839}}, "dielectric_response": {"method": "Perturbation theory in r²SCAN+rVV10 by our DFT code, on a shifted 2×2×2 mesh, with the ions' part from the harmonic modes at Γ. One soft mode can dominate that part in a cell.", "known_error": "These weren't themselves checked against measurements. In 356 oxide cells both constants were a median 2% above those of a method in VASP, whose static constant erred by about 25% against measured oxides. That one was 1.6 to 1.8 times too high for five of nine films with much La or Zr, and only 0.4 to 0.6 of the four highest measured constants, those of Nb₂O₅, SrTa₂O₆, LaLuO₃ and a bismuth borate.", "electronic_dielectric_constant": 2.47, "static_dielectric_constant": 6.7, "mean_born_charges_e": {"Al": 2.66, "O": -1.71, "Si": 3.08, "Sr": 2.42}}, "run_times": ["r²SCAN+rVV10 relaxation, perturbation theory with a field and Allen–Feldman sums in our DFT code (99 atoms): 437 s on 16 vCPUs (AMD EPYC)."]}